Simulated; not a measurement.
{"formula": "NiRuRh2", "space_group": "I4/mmm", "property": "band gap", "method": {"name": "HSE06, without phonons or spin–orbit coupling", "program": "dft", "known_error": "In our tests HSE06 closed several narrow gaps, of up to 0.3 eV, and an optical one of 0.75 eV. A zero can also be false where the real crystal has a lower symmetry."}, "structure": {"cell": {"a": 3.706, "c": 7.519}, "sites": [["Ni", "2a", 0, 0, 0], ["Ru", "2b", 0, 0, 0.5], ["Rh", "4d", 0, 0.5, 0.25]], "relaxed_in": "r²SCAN", "starting_structure": "a calculated one from the Alexandria database"}, "values": {"band_gap_eV": 0.0}, "ground_state": {"method": "r²SCAN", "program": "dft", "energy_above_hull_meV_per_atom": 64, "band_gap_eV": 0.0, "magnetic_order": "none"}, "run_times": {"this_property": ["HSE06 single point with band energies (4 atoms, 432 k-points, bands at 8 k-points): 22 s on 16 vCPUs (Intel Xeon)."]}}